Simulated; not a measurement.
{"formula": "Ca3PdZn2", "space_group": "Pnma", "property": "orbital make-up of the electronic states", "method": {"name": "r²SCAN, with Löwdin's projections of the states", "program": "our DFT code", "known_error": "In our tests on 61 crystals, our DFT code and VASP agreed within 0.05 eV on a centre and 1 point on a share nine times in ten, but another choice of orbitals often changes a share by 10 to 60% of itself, and typically moves a centre by 0.1 eV, or by 0.3 for an early metal's d and 0.7 for a metal's p."}, "notes": ["Our DFT code projects the states on free atoms' orbitals, made orthogonal by Löwdin's method, and our own script averages over energy, so counts and shares are approximate.", "A shell's centre is the mean energy of the middle 80% of its filled states, over all its element's atoms, and its marks are the means around their 10% and 90% points. Its count includes its share of the bonds, so a formally empty shell has one too.", "In our tests against measurement (in arXiv:1505.05245 and arXiv:2007.11150), r²SCAN put the d states of Zn and Cd 1.6 to 3.2 eV too high.", "Energies are from the Fermi level, and states are counted down to −12 eV, or −17 for Zn 3d. A shell may have gaps between its marks, so its centre is a mean and needn't be a level. Weight in a distant band can pull a mark far out, and the centre too.", "Densities of states are of both spins, and are converged to about 5%, except beside narrow peaks and in dips. Those at the Fermi level are averaged over about 0.1 eV, so beside a steep edge they take in its tail.", "The empty d shell of Ca is projected on for the shares, and not for the counts.", "The d shell of Ca is wide enough to take in part of the neighbours' states, so its weight at the Fermi level can be too high."], "caution": "Some of these results are doubtful; see the notes after them.", "structure": {"cell": {"a": 12.041, "b": 4.314, "c": 12.014}, "sites": [["Ca", "4c", 0.0526, 0.25, 0.1244], ["Ca", "4c", 0.2189, 0.25, 0.7968], ["Ca", "4c", 0.3841, 0.25, 0.0547], ["Pd", "4c", 0.1239, 0.25, 0.3708], ["Zn", "4c", 0.2995, 0.25, 0.4942], ["Zn", "4c", 0.4774, 0.25, 0.8116]], "relaxed_in": "r²SCAN", "starting_structure": "a calculated one from the Alexandria database"}, "values": {"filled_shells": {"Pd 4d": {"electrons_per_atom": 9.7, "centre_eV": -3.22, "lower_mark_eV": -4.0, "upper_mark_eV": -2.7}, "Zn 3d": {"electrons_per_atom": 10.0, "centre_eV": -7.38, "lower_mark_eV": -7.5, "upper_mark_eV": -7.2}}, "states_at_the_fermi_level_per_eV_per_atom": 0.64, "mean_states_per_eV_per_atom_in_ranges_from_the_fermi_level": {"−1.5 to 0 eV": 0.45, "−0.3 to 0 eV": 0.57, "0 to 0.3 eV": 0.67, "0 to 1.5 eV": 0.78}, "shares_at_the_fermi_level_percent": {"Ca 3d": 43, "Pd 4d": 3, "the rest": 53}, "states_at_the_fermi_level_per_eV_per_atom_of_its_element": {"Ca 3d": 0.55, "Pd 4d": 0.13, "Zn 3d": 0.006}}, "ground_state": {"method": "r²SCAN", "program": "our DFT code", "energy_above_hull_meV_per_atom": 16, "magnetic_order": "none"}, "notes_on_the_results": {"notes": ["Within 1.5 eV of the Fermi level the density of states, per eV and atom and averaged over about 0.1 eV, is highest (0.96) at +1.15 eV. Within 1.5 eV of the Fermi level it is lowest (0.23) at the lower end of that range.", "The rest of the states lies in shells that aren't named, such as most elements' outer s, or in no orbital, as between the atoms. At the Fermi level it is so large that the named shells are a poor description. Most metals' empty p shells aren't projected on, so their neighbours' counts and shares take in part of that weight."]}, "run_times": {"this_property": ["Our DFT code, r²SCAN single point with density of states, 2 runs (24 atoms, 72 k-points, 540-point k-mesh for the density of states): 2.7 to 3.0 min each on 16 vCPUs (Intel Xeon).", "Of these, the runs added for the analysis of the shells (methods run: r²SCAN) used 47 vCPU-minutes.", "Of these, the runs added for the analysis of the Fermi level (methods run: r²SCAN) used 44 vCPU-minutes.", "A calculation may also rest on runs that weren't added for it."]}}